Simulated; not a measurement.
{"formula": "Ge(SeO3)2", "space_group": "Pa-3", "property": "large polarons", "method": {"name": "r²SCAN, by Fröhlich's model and Feynman's solution of it, from the band masses, the Born charges and the vibrations at Γ", "program": "dft", "known_error": "In our tests on six simple semiconductors and halides, the electrons' coupling lay within 20% of the value that follows from measurements in five (listed by Devreese, arXiv:cond-mat/0004497) and was half of it in CuCl (whose measured phonon we took from memory), and holes, edges of d or f bands and compounds of Pb, Bi or Po weren't tested."}, "notes": ["Spin–orbit coupling is left out. Where an edge is made of the levels of Se, other than s levels, it can change that carrier's mass severalfold, and the other values change with the mass.", "Masses are in electron masses, at the polar phonons' energy from each band edge, and α is the Fröhlich coupling. The model leaves out short-range forces, which can trap a carrier whatever its α.", "Here k is in the reciprocal vectors of the cell that is given.", "The remaining notes are on the crystal's structure and ground state.", "The gap in r²SCAN is typically 20 to 30% too narrow, by our tests."], "caution": "The crystal's structure or ground state is in some doubt; see the notes after the results.", "structure": {"cell": {"a": 7.799}, "sites": [["Ge", "4a", 0, 0, 0], ["Se", "8c", 0.3297, 0.3297, 0.3297], ["O", "24d", 0.0279, 0.7384, 0.4699]], "relaxed_in": "r²SCAN", "starting_structure": "a calculated one from the Materials Project"}, "values": {"electron_frohlich_coupling": 1.44, "electron_polaron_binding_meV": 107, "electron_polaron_mass_m_e": 0.58, "hole_frohlich_coupling": null, "hole_polaron_binding_meV": null, "hole_polaron_mass_m_e": null, "mean_longitudinal_polar_phonon_meV": 73}, "ground_state": {"method": "r²SCAN", "program": "dft", "energy_above_hull_meV_per_atom": 5, "magnetic_order": "none"}, "notes_on_the_results": {"notes": ["ε∞ is 3.51 and ε₀ is 7.74, and 1/ε∞ − 1/ε₀, as a mean over directions, is 0.156. The longitudinal polar modes that screen most lie between 44 and 103 meV.", "Electrons, at Γ: the conductivity mass is 0.44, and α uses ⟨√m⟩² = 0.44. Summed over the polar modes, α is 1.44, and with a mean phonon of 73 meV the length √(ħ/2mω) is 10.9 Å. The polaron is bound by 107 meV, and its mass is 0.58.", "Holes, at a point near k = (0.31, 0.31, 0.31): the conductivity mass is 17, and α uses ⟨√m⟩² = 11. Summed over the polar modes, α is 7.20, and with a mean phonon of 73 meV the length √(ħ/2mω) is 2.2 Å. The polaron is bound by 612 meV, and its mass is 380. With the band's anisotropy, the coupling adds to the polaron's mass, to first order, as α = 8.76 would in a round band. By direction and band, the masses run from about 6.4 to 49 or more, so one mass stands for them only roughly. The polaron's binding and mass are unsure, since so strongly coupled a carrier may well trap itself and hop, which a large polaron's model doesn't describe. The conductivity mass and the polaron's mass are unsure, since they depend on how the band is interpolated and averaged between the calculated directions. None of these numbers for the holes counts as a value, since in some directions their band turns back short of the energy at which its mass is fitted, so that the fitted masses jump from one direction to the next.", "Each band within 0.12 eV of an edge is calculated out to 0.4 Å⁻¹ from it, and interpolated smoothly between the calculated directions. The conductivity mass is from the carriers' mean squared speed in those bands, by Boltzmann's weights. Their kT is set to two fifths of the phonons' energy, so that a parabolic band's current would be carried at that energy.", "For the coupling and the range of masses, a band is taken as a parabola in each direction, which understates α and the polaron's mass where it flattens further out. Where it doesn't reach the phonons' energy, the parabola is fitted where it comes nearest to that, and is rough. In the coupling, a split-off band counts by its Boltzmann factor at 300 K, or is left out if it's over 0.04 eV away and flat in some direction. A polaron's mass is the conductivity mass times the factor that Feynman's whole solution gives for the ellipsoid that best fits its band.", "The remaining notes are on the crystal's structure and ground state.", "The crystal lies 5 meV per atom above another structure of this formula, one from the Materials Project in space group P2_1/c."]}, "run_times": {"this_property": ["r²SCAN DFPT Γ-point phonons, permittivity and Born charges with their ground state (36 atoms, 3×3×3 k-mesh, further k-points of its own for the field's response): 76 s on 16 vCPUs (AMD EPYC).", "r²SCAN single point with band energies, 2 runs (36 atoms, 3×3×3 k-mesh): 23 s (bands at 56 k-points) and 32 s (bands at 134 k-points) on 16 vCPUs (AMD EPYC).", "r²SCAN single point with band energies (36 atoms, 3×3×3 k-mesh, bands at 1 k-point): 15 s on 4 vCPUs (AMD EPYC).", "Together these used 36 vCPU-minutes."]}}